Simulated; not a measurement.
{"formula": "ScMgIrZn", "space_group": "F-43m", "property": "Bader charges", "method": {"name": "r²SCAN, with Bader's analysis of the density", "program": "our DFT code", "known_error": "In our tests on over 100 crystals, our DFT code's and VASP's mean charges of an element differed by 0.01 e in the median, and by about 0.3 e at most, in perchlorates, where our DFT code's match a calculation with all the electrons."}, "notes": ["A Bader charge is not an oxidation state: in a salt it's usually smaller, and in an alloy it also counts how the atoms share the space.", "Our own script averages the atoms' charges, and gives any maximum of the density on a bond between two like atoms of a non-metal or metalloid to those atoms.", "Electrons between the atoms, as in an electride, count as an atom's unless the density has a maximum there.", "The values leave out spin–orbit coupling."], "values": {"mean_charges_e": {"Sc": 1.56, "Mg": 1.59, "Ir": -2.48, "Zn": -0.67}, "mean_basin_volumes_Å3": {"Sc": 10.4, "Mg": 5.4, "Ir": 30.9, "Zn": 19.0}}, "structure": {"cell": {"a": 6.407}, "sites": [["Sc", "4a", 0, 0, 0], ["Mg", "4b", 0.5, 0.5, 0.5], ["Ir", "4c", 0.25, 0.25, 0.25], ["Zn", "4d", 0.75, 0.75, 0.75]], "relaxed_in": "r²SCAN", "starting_structure": "a calculated one from the Alexandria database"}, "ground_state": {"method": "r²SCAN", "program": "our DFT code", "energy_above_hull_meV_per_atom": 82, "magnetic_order": "none"}, "run_times": {"this_property": ["Our DFT code, r²SCAN single point with Bader charges (4 atoms, 15×15×15 k-mesh): 13 s on 4 vCPUs (Intel Xeon)."]}}